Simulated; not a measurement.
{"property": "formation energy and charge levels of a defect in a 2D semiconductor or insulator", "host": "monolayer MoS₂ (2H)", "formula": "MoS2", "defect": "an adatom of Sn", "symbol": "Sn_ad", "series": ["Adatoms on monolayer MoS₂, with what is put in changing", "Monolayers with Sn as an adatom, with the host changing"], "method": "Plane-wave PAW DFT in our DFT code, on a free-standing monolayer that repeats only in its plane, with no symmetry and no vibrations. r²SCAN+rVV10 made 93 rough relaxations in a cell of 48 sites at one k-point, from different sites, remade bonds, random moves and net spins, and from the lowest neutral shapes among 120 relaxations in the learned potential PET-MAD and in another. r²SCAN+rVV10 relaxed the lowest few at each charge in the main cell of 108 sites at Γ, and HSE06, which has no dispersion here, relaxed the lowest few of those, and each charge's shape at the next. r²SCAN+rVV10 also tried HSE06's lowest. rev-vdW-DF2 relaxed only r²SCAN+rVV10's lowest, or failing that HSE06's. Each of these three functionals has its own lattice, which is held. Forces were brought under 0.025 eV/Å. The charges from −2 to +2 were tried. The screened hybrid is a single point on HSE06's structure. It is r²SCAN with a share of exact exchange that follows the sheet's calculated screening, from 6% at short range to 100% at long range. Spin–orbit coupling is only in the values that name it, which are single points with any moment along the normal. Each listed charge's lowest state in the main cell was tested by our DFT code's search for lower electronic states. A charged cell is corrected to a lone defect by our own form of the dielectric-slab correction (after Komsa and others, Phys. Rev. X 4, 031044), with r²SCAN+rVV10's static polarisabilities and the far atoms' potentials.", "lab_check_and_known_error": "This kind missed its lab check for levels, sites and ionisation energies, and passed it for the type of doping. The levels were measured by tunnelling in Mo and W dichalcogenides on substrates, while these sheets are free, and are themselves uncertain by 0.1 to 0.35 eV. With spin–orbit shifts added, HSE06's one-electron levels missed 21 measured depths by 0.30 eV on average (14% of the gap, against a mark of 10%), mostly by being shallower, and ordered 87% of clearly different pairs rightly. Its charge transition levels missed 12 by 0.29 eV (15%), the screened hybrid's by 0.27 (14%), and both ordered only 55% rightly. HSE06 had the measured type of doping in 24 of 26 cases, and the site, shape or spin in 10 of 14, some of them measured on thicker crystals, and two hosts' ionisation energies missed by 3% on average. Before doubtful measurements were set aside those were 25 of 29, 10 of 15 and, for three hosts, 6%. No formation energy was checked against a measurement. In r²SCAN+rVV10, and mostly in Mo and W dichalcogenides, a cell about twice as large moved formation energies and levels by 0.02 eV on average (under 1% of the mean energy or gap), though a shallow carrier's can move by 0.2. In that functional VASP repeated 49 formation energies to 0.02 eV on average (0.7% of their mean size), and 99 levels to under 0.01 eV (0.3% of the gap). In 59 cases from across this kind, a search with three times the starts found an HSE06 state that was over 0.1 eV lower (4% of a typical gap) at 10 of 195 charges, by up to 0.85 eV, though at none in a Mo or W dichalcogenide.", "definitions": "A defect counts as named while its guests stay near their sites and no other atom leaves its own by most of a bond. Other defects of the same atoms, such as swaps, weren't searched in full. Charge transition levels are thermodynamic, between the lowest shapes and spins found at each charge, and include the weakly screened energy of charging a sheet in vacuum. Of the band gaps, only the screened hybrid's and G₀W₀'s have that energy too, so a level just beyond another method's edge (a negative depth) can be inside a free sheet's gap. The screened hybrid's depths can be a few tenths of an eV too large, as its gap is mostly wider than G₀W₀'s and lacks spin–orbit coupling. A substrate or a dielectric would narrow the gap, and make donors and acceptors shallower. A carrier spreads over the cell if its mean weight on the outer half of the atoms is over 60% of that on all. A charge that is only such a carrier isn't counted, and a method that doesn't hold a charge has no value for its levels. A defect that is positive at mid-gap acts as a donor, and one that is negative as an acceptor, while a neutral one may still be a deep trap. There two charges are given where a level lies within 0.1 eV, and a neutral defect's spread carrier counts as given up. The screening length is 2π times the in-plane polarisability. One-electron levels are Kohn–Sham eigenvalues above that method's valence band, aligned by the far atoms with no charge correction. They're among the ten bands on either side of the last filled one, less those that spread over the cell. Without spin or spin–orbit coupling each holds two electrons. HSE06's solid reservoirs have r²SCAN+rVV10's cells, which are scaled to its own minimum unless they hold layers, chains or molecules. In a limit that is rich in one of the host's elements, the monolayer sets the other's, and no further compound is considered. A method in which the monolayer is unstable against its elements has no such limits. Heights count from the bent sheet, and nearest atoms are in Å from the defect's middle, with z along the normal. Moments are Hirshfeld's. A small v is a vacancy.", "notes": ["In HSE06 the level to the charge -1 lies well inside the conduction band, and isn't listed.", "In HSE06 the level to the charge -2 lies well inside the conduction band, and isn't listed."], "host_values": {"lattice_constants_Å": {"HSE06": [3.15], "r²SCAN+rVV10": [3.172], "rev-vdW-DF2": [3.17]}, "bonds_in_HSE06_Å": {"Mo–S": [2.39]}, "band_gap_eV": {"HSE06": 2.22, "screened hybrid": 2.75, "r²SCAN+rVV10": 1.77, "rev-vdW-DF2": 1.73, "r²SCAN+rVV10 with spin–orbit coupling": 1.73, "G₀W₀ from r²SCAN, on HSE06's structure": 2.49}, "valence_band_from_the_vacuum_eV": {"HSE06": -6.38, "screened hybrid": -6.66, "r²SCAN+rVV10": -6.16, "rev-vdW-DF2": -6.16, "r²SCAN+rVV10 with spin–orbit coupling": -6.12}, "static_screening_length_in_r²SCAN+rVV10_Å": 42.2, "formation_energy_eV_per_formula_unit": {"HSE06": -2.92, "r²SCAN+rVV10": -2.78, "rev-vdW-DF2": -2.68}}, "formation_energy_when_neutral_eV": {"from α-Sn": {"HSE06": 2.39, "r²SCAN+rVV10": 2.27, "rev-vdW-DF2": 2.07}}, "energy_released_as_the_free_neutral_atom_joins_the_sheet_eV": {"HSE06": 0.76, "r²SCAN+rVV10": 1.19, "rev-vdW-DF2": 1.22}, "charge_with_the_Fermi_level_at_mid_gap": {"HSE06": "+1", "screened hybrid": "+1", "r²SCAN+rVV10": "+1", "rev-vdW-DF2": "+1 or 0"}, "charges_stable_within_the_gap": {"HSE06": [2, 1, 0], "screened hybrid": [2, 1, 0]}, "charge_transition_levels": [{"transition": "(+2/+1)", "from_the_vacuum_eV": {"HSE06": -6.19, "screened hybrid": -6.24, "r²SCAN+rVV10": -6.22, "rev-vdW-DF2": -6.28, "r²SCAN+rVV10 with spin–orbit coupling": -6.24}, "above_the_valence_band_eV": {"HSE06": 0.18, "screened hybrid": 0.41, "r²SCAN+rVV10": -0.06, "rev-vdW-DF2": -0.12, "r²SCAN+rVV10 with spin–orbit coupling": -0.12}, "below_the_conduction_band_eV": {"HSE06": 2.04, "screened hybrid": 2.34, "r²SCAN+rVV10": 1.83, "rev-vdW-DF2": 1.85, "r²SCAN+rVV10 with spin–orbit coupling": 1.85}}, {"transition": "(+1/0)", "from_the_vacuum_eV": {"HSE06": -5.06, "screened hybrid": -5.15, "r²SCAN+rVV10": -5.16, "rev-vdW-DF2": -5.23, "r²SCAN+rVV10 with spin–orbit coupling": -5.15}, "above_the_valence_band_eV": {"HSE06": 1.31, "screened hybrid": 1.51, "r²SCAN+rVV10": 1.0, "rev-vdW-DF2": 0.93, "r²SCAN+rVV10 with spin–orbit coupling": 0.97}, "below_the_conduction_band_eV": {"HSE06": 0.91, "screened hybrid": 1.25, "r²SCAN+rVV10": 0.76, "rev-vdW-DF2": 0.79, "r²SCAN+rVV10 with spin–orbit coupling": 0.76}}], "agreement_of_the_methods": "HSE06, r²SCAN+rVV10 and rev-vdW-DF2 agree on the sign of the formation energy from the elements, and span 0.32 eV, or 13% of the largest. HSE06, screened hybrid, r²SCAN+rVV10 and rev-vdW-DF2 agree on its charge at mid-gap, though a level lies close to there. From the vacuum, the 4 functionals' (+2/+1) levels span 0.09 eV, or 4% of HSE06's gap. From the vacuum, the 4 functionals' (+1/0) levels span 0.17 eV, or 8% of HSE06's gap.", "states": [{"charge": 2, "method": "HSE06", "net_spin_μB": 0, "structure": "One Sn lies 1.85 Å beyond the sheet's outer plane of atoms, in line with a site of Mo along the normal, with 3 S at 2.64 Å and 1 Mo at 3.36 Å.", "Bader_charges_e": ["Sn +1.25"], "one_electron_levels_in_the_gap_eV": {"HSE06": ["1.81 (×2): empty, 35% on Sn, 33% on Mo, 32% on S", "1.99: empty, 67% on Mo, 23% on S, 11% on Sn", "2.19: empty, 63% on Mo, 25% on S, 11% on Sn"], "r²SCAN+rVV10 with spin–orbit coupling": ["1.23 (×2): empty", "1.41 (×2): empty", "1.50 (×2): empty", "1.71 (×2): empty"]}, "charge_correction_eV": 3.51, "nearest_atoms": ["Sn 0.00 0.00 3.47", "S 0.00 1.89 1.63", "S 1.64 -0.95 1.63", "S -1.64 -0.95 1.63", "Mo 0.00 0.00 0.11"]}, {"charge": 1, "method": "HSE06", "net_spin_μB": 1, "structure": "One Sn lies 2.18 Å beyond the sheet's outer plane of atoms, bridging two atoms, with 2 S at 2.69 Å.", "largest_moments_μB": ["Sn 0.71"], "Bader_charges_e": ["Sn +0.81"], "one_electron_levels_in_the_gap_eV": {"HSE06": ["0.81: up, filled, 65% on Sn, 21% on S, 14% on Mo", "2.04: up, empty, 49% on Mo, 29% on S, 21% on Sn", "2.11: down, empty, 42% on Mo, 34% on S, 24% on Sn", "2.15: down, empty, 67% on Mo, 22% on S, 11% on Sn"], "r²SCAN+rVV10 with spin–orbit coupling": ["0.71: filled", "1.51: empty", "1.60: empty", "1.64: empty"]}, "charge_correction_eV": 0.94, "nearest_atoms": ["Sn 0.00 0.00 3.75", "S 0.70 1.42 1.58", "S -0.88 -1.31 1.58", "S 2.31 -1.33 1.56", "S -2.46 1.42 1.57"]}, {"charge": 0, "method": "HSE06", "net_spin_μB": 2, "structure": "One Sn lies 2.54 Å beyond the sheet's outer plane of atoms, in line with a site of S along the normal, with 1 S at 2.54 Å.", "largest_moments_μB": ["Sn 1.33", "Mo 0.14", "Mo 0.14", "Mo 0.14", "S 0.09"], "Bader_charges_e": ["Sn +0.35"], "one_electron_levels_in_the_gap_eV": {"HSE06": ["1.38 (×2): up, filled, 64% on Sn, 20% on S, 16% on Mo"], "r²SCAN+rVV10 with spin–orbit coupling": ["1.04: filled", "1.25: filled"]}, "nearest_atoms": ["Sn 0.00 0.00 4.08", "S 0.00 -0.01 1.54", "S -1.57 2.72 1.55", "S 1.58 2.72 1.55", "S -3.15 0.00 1.55", "S 3.15 0.00 1.55", "S -1.57 -2.74 1.55", "S 1.58 -2.74 1.55"], "next_states_found": [{"higher_by_eV": {"HSE06": 0.25}, "net_spin_μB": 0, "structure": "One Sn lies 2.12 Å beyond the sheet's outer plane of atoms, bridging two atoms, with 2 S at 2.61 Å."}]}], "lowest_neutral_shapes_of_the_search": [{"method": "r²SCAN+rVV10, roughly, in the small cell", "above_the_lowest_eV": 0.0, "net_spin_μB": 2, "structure": "One Sn lies 2.52 Å beyond the sheet's outer plane of atoms, in line with a site of S along the normal, with 1 S at 2.52 Å."}, {"method": "r²SCAN+rVV10, roughly, in the small cell", "above_the_lowest_eV": 0.21, "net_spin_μB": 0, "structure": "One Sn lies 2.09 Å beyond the sheet's outer plane of atoms, bridging two atoms, with 2 S at 2.58 and 2.60 Å."}], "run_times": ["r²SCAN+rVV10 single point in our DFT code (48 atoms): 16 s on 4 vCPUs (AMD EPYC).", "r²SCAN+rVV10 rough relaxations of the search, up to eight in turn, in our DFT code, 18 runs (49 atoms): 85 to 3,961 s each on 4 vCPUs (AMD EPYC, Intel Xeon).", "relaxations with a learned potential, and not DFT (49 atoms): 4 s on one shared H100.", "relaxations with the learned potential PET-MAD, and not DFT (49 atoms): 78 s on 16 vCPUs (Intel Xeon).", "r²SCAN+rVV10 single point in our DFT code, 6 runs (108 to 109 atoms): 25 to 82 s each on 16 vCPUs (AMD EPYC).", "r²SCAN+rVV10 relaxation in our DFT code, 12 runs (109 atoms): 55 to 633 s each on 16 vCPUs (AMD EPYC, Intel Xeon).", "HSE06 single point in our DFT code (108 atoms): 13 s on one H200.", "HSE06 relaxation in our DFT code, 10 runs (109 atoms): 11 to 33 s each on one H200.", "HSE06 relaxation in our DFT code, 2 runs (109 atoms): 121 to 274 s each on 16 vCPUs (AMD EPYC, Intel Xeon).", "HSE06 relaxation in our DFT code (109 atoms): 25 s on one H100.", "HSE06 search for a lower electronic state in our DFT code, 4 runs (109 atoms): 23 to 42 s each on one H200.", "r²SCAN+rVV10 search for a lower electronic state in our DFT code, 5 runs (109 atoms): 169 to 1,960 s each on 16 vCPUs (AMD EPYC, Intel Xeon).", "screened hybrid single point in our DFT code (108 atoms): 22 s on one H200.", "screened hybrid single point with a search for a lower electronic state in our DFT code, 3 runs (109 atoms): 26 to 92 s each on one H200.", "rev-vdW-DF2 single point in our DFT code (108 atoms): 21 s on 16 vCPUs (AMD EPYC).", "rev-vdW-DF2 relaxation with a search for a lower electronic state in our DFT code, 4 runs (109 atoms): 51 to 203 s each on 16 vCPUs (AMD EPYC).", "r²SCAN+rVV10 spin–orbit single point in our DFT code (108 atoms): 10 s on one H200.", "r²SCAN+rVV10 spin–orbit single point with a search for a lower electronic state in our DFT code, 2 runs (109 atoms): 17 to 27 s each on one H100.", "screened hybrid single point with a search for a lower electronic state in our DFT code (109 atoms): 60 s on one H100.", "HSE06 search for a lower electronic state in our DFT code (109 atoms): 96 s on one H100.", "r²SCAN+rVV10 spin–orbit single point with a search for a lower electronic state in our DFT code, 2 runs (109 atoms): 33 to 36 s each on one H200."]}